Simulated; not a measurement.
{"formula": "CaLaAl3O7", "space_group": "P2_1", "property": "Seebeck coefficient against doping and temperature", "of": {"carriers": "electrons"}, "method": {"name": "Boltzmann equation at a constant relaxation time, on r²SCAN's bands with spin–orbit coupling", "program": "The DFT code and BoltzTraP2 26.3.1", "known_error": "In our only tests with gaps over 1 eV in r²SCAN, on three oxides and TiCoSb, whose gaps reach 2.2 eV, it fell short of all 14 measured coefficients, typically by a third."}, "notes": ["BoltzTraP2 interpolated the bands from 96 k-points that symmetry leaves distinct, and misses further points near the edges by about 2 meV.", "Each mass is that of one parabolic band with as many electrons and the same conductivity or Seebeck coefficient. The Seebeck mass is null where no such band was found.", "The values without an axis are for grains of all orientations side by side. In so low a symmetry the axes are the conductivity's principal ones, which are found anew at each doping and temperature.", "While one sign of carrier conducts, the coefficient depends on how the relaxation time changes with energy, and not on its length. The second set of values has scattering in proportion to the density of states, which in doped crystals missed measurements by more, nearly always falling short, and sometimes had the wrong sign.", "The highest power factor is sought among the dopings of 10¹⁷ to 10²¹ per cm³ that give the coefficient the carriers' own sign, and leave the Fermi level within 0.5 eV of the gap.", "Doping only moves the Fermi level in the static crystal's bands, which is crude at 10²¹ per cm³. Phonon drag and polarons are left out, and whether the crystal can be so doped or so heated isn't calculated.", "The remaining notes are on the crystal's structure and ground state.", "The gap in r²SCAN is typically 20 to 30% too narrow, by our tests."], "values": {"net_doping_per_cm3": [1e+18, 1e+19, 1e+20, 1e+21], "seebeck_coefficient_microvolt_per_K": {"300 K": [-414, -223, -74, -2], "600 K": [-505, -309, -131, -12], "900 K": [-559, -362, -175, -35]}, "seebeck_coefficient_with_scattering_by_density_of_states_microvolt_per_K": {"300 K": [-362, -176, -43, 43], "600 K": [-450, -256, -84, 46], "900 K": [-503, -306, -122, 25]}, "seebeck_coefficient_by_axis_microvolt_per_K": {"best conducting": {"300 K": [-416, -224, -76, -5], "600 K": [-508, -312, -135, -17], "900 K": [-563, -366, -179, -40]}, "second": {"300 K": [-414, -222, -73, -5], "600 K": [-503, -307, -130, -16], "900 K": [-558, -361, -175, -38]}, "third": {"300 K": [-413, -222, -73, 9], "600 K": [-502, -306, -129, 1], "900 K": [-555, -358, -171, -23]}}, "conductivity_over_relaxation_time_1e18_per_ohm_m_s": {"300 K": [0.05, 0.5, 4.6, 21], "600 K": [0.046, 0.46, 4.3, 18], "900 K": [0.04, 0.39, 3.5, 15]}, "conductivity_over_relaxation_time_by_axis_1e18_per_ohm_m_s": {"best conducting": {"300 K": [0.054, 0.53, 5.0, 25], "600 K": [0.051, 0.51, 4.8, 22], "900 K": [0.044, 0.44, 4.0, 18]}, "second": {"300 K": [0.05, 0.49, 4.5, 20], "600 K": [0.046, 0.45, 4.1, 18], "900 K": [0.039, 0.38, 3.4, 15]}, "third": {"300 K": [0.047, 0.46, 4.2, 16], "600 K": [0.043, 0.43, 3.9, 15], "900 K": [0.036, 0.36, 3.2, 13]}}, "fermi_level_above_the_conduction_band_bottom_eV": {"300 K": [-0.06, 0.01, 0.13, 0.47], "600 K": [-0.18, -0.05, 0.11, 0.43], "900 K": [-0.32, -0.14, 0.07, 0.36]}, "conductivity_mass_in_electron_masses": {"300 K": [0.56, 0.57, 0.62, 1.4], "600 K": [0.61, 0.61, 0.66, 1.5], "900 K": [0.71, 0.72, 0.79, 1.9]}, "seebeck_mass_in_electron_masses": {"300 K": [0.54, 0.54, 0.55, null], "600 K": [0.55, 0.55, 0.55, 0.2], "900 K": [0.55, 0.55, 0.55, 0.39]}, "highest_power_factor_over_relaxation_time_1e10_W_per_m_K2_s": {"300 K": 3.0, "600 K": 7.5, "900 K": 11}, "doping_at_that_power_factor_per_cm3": {"300 K": 3e+19, "600 K": 8e+19, "900 K": 1e+20}, "seebeck_coefficient_at_that_power_factor_microvolt_per_K": {"300 K": -136, "600 K": -150, "900 K": -167}, "gap_of_these_bands_eV": 5.0}, "structure": {"cell": {"a": 5.158, "b": 7.807, "c": 7.796, "beta": 90.33}, "sites": [["Ca", "2a", 0.0209, 0, 0.4196], ["La", "2a", 0.0043, 0.6762, 0.0959], ["Al", "2a", 0.4636, 0.194, 0.5991], ["Al", "2a", 0.4579, 0.4813, 0.8853], ["Al", "2a", 0.5007, 0.8364, 0.757], ["O", "2a", 0.2064, 0.9734, 0.1057], ["O", "2a", 0.2004, 0.6922, 0.3877], ["O", "2a", 0.3109, 1.0043, 0.6728], ["O", "2a", 0.298, 0.4148, 0.0762], ["O", "2a", 0.3174, 0.233, 0.4002], ["O", "2a", 0.3061, 0.6799, 0.8534], ["O", "2a", 0.3183, 0.3487, 0.7311]], "relaxed_in": "r²SCAN", "starting_structure": "a calculated one from the Materials Project"}, "ground_state": {"method": "r²SCAN", "program": "dft", "energy_above_hull_meV_per_atom": 10, "magnetic_order": "none"}, "notes_on_the_results": {"notes": ["The bands have a gap of 5.00 eV, against a gap of 5.01 eV without spin–orbit coupling. r²SCAN puts empty f bands too low and filled ones too high, so these results would be unreliable if the narrow f bands of La lay near a band edge, which this calculation doesn't tell.", "Within 0.3 eV of their bottom, the conduction bands have minima at Γ (one valley)."]}, "run_times": {"this_property": ["r²SCAN+SOC single point with band energies, 3 runs (24 atoms, 36 k-points): from 33 s (bands at 18 k-points) to 80 s (bands at 74 k-points) on 16 vCPUs (AMD EPYC), summing to 2.7 min.", "BoltzTraP2, band interpolation and Boltzmann transport (24 atoms, 64 bands, 96 irreducible k-points): 10 s on 4 vCPUs (Intel Xeon).", "BoltzTraP2, band interpolation and search for valleys (24 atoms, 64 bands, 96 irreducible k-points): 2 s on 4 vCPUs (Intel Xeon).", "Together these used 43 vCPU-minutes."]}}